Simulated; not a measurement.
{"formula": "Gd2RuAl3", "space_group": "P6_3/mmc", "property": "relaxed structure and formation energy", "method": {"name": "r²SCAN", "program": "dft", "known_error": "On alloys and other crystals with few anions or none in our tests, it missed measured formation enthalpies by 0.05 eV per atom and volumes by 1.5% on average. Its competing phases and elements may have used any of our builds. Put on one zero, their energies agreed within 0.13 meV per atom in nine of ten, but about one magnetic run in fifty ended in another state."}, "notes": ["A learned potential took the relaxation's first steps, and DFT finished it. No distortion of lower symmetry was looked for, except any that an order of spins or orbitals brings, so the crystal may be unstable against one.", "The hull is built from a list of measured and predicted phases of these elements, in the same method. Most of those were relaxed by a learned potential and then loosely by DFT, which in a few left the potential's cell as it was.", "In our tests the cohesive energies of 22 transition metals missed by 0.4 eV per atom on average, and a compound carries its elements' errors in proportion.", "The states at the Fermi level are averaged over about 0.1 eV.", "The formation energy is relative to ferromagnetic hcp Gd, hcp Ru and fcc Al.", "Our list of phases has no other structure of this formula, so none was compared.", "r²SCAN can choose the wrong magnetic order in a metal."], "caution": "Some of these results are doubtful; see the notes after them.", "structure": {"cell": {"a": 5.531, "c": 8.819}, "sites": [["Gd", "4f", "1/3", "2/3", 0.053], ["Ru", "2a", 0, 0, 0], ["Al", "6h", 0.8393, 0.6786, 0.25]], "relaxed_in": "r²SCAN", "before_relaxation": {"source": "a calculated one from the Alexandria database", "space_group": "P6_3/mmc", "cell": {"a": 5.546, "c": 8.824}, "sites": [["Gd", "4f", "1/3", "2/3", 0.0536], ["Ru", "2a", 0, 0, 0], ["Al", "6h", 0.8384, 0.6768, 0.25]]}}, "values": {"formation_energy_eV_per_atom": -0.629, "energy_above_hull_meV_per_atom": 0, "cohesive_energy_eV_per_atom": 4.81, "band_gap_eV": 0.0, "states_at_fermi_level_per_eV_per_atom": 0.53, "unenhanced_sommerfeld_coefficient_mJ_per_K2_per_mol_of_atoms": 1.25, "density_g_per_cm3": 7.06, "volume_Å3_per_atom": 19.47, "magnetic_order": "ferromagnetic", "kind_of_order_is_decided_in_this_method": false, "net_moment_μB_per_formula_unit": 14.75, "dimensions_of_bonding": 3, "is_polar": false, "nearest_neighbours_Å": {"Al–Al": 2.67, "Ru–Al": 2.69, "Gd–Al": 3.14}, "neighbours": {"Gd": "9 Al (3 at 3.14 and 6 at 3.27 Å), 3 Ru at 3.23 Å and 4 Gd (3 at 3.33 and 1 at 3.48 Å)", "Ru": "6 Al at 2.69 Å and 6 Gd at 3.23 Å [icosahedron]", "Al": "4 Al (2 at 2.67 and 2 at 2.86 Å), 2 Ru at 2.69 Å and 6 Gd (2 at 3.14 and 4 at 3.27 Å) [icosahedron]"}, "lowest_mixture_of_other_formulas": [{"formula": "Gd3Ru4Al12", "space_group": "P6_3/mmc", "share_of_atoms": 0.568, "formation_energy_eV_per_atom": -0.707, "structure_is_by_analogy": true}, {"formula": "Gd3Al2", "space_group": "P4_2/mnm", "share_of_atoms": 0.275, "formation_energy_eV_per_atom": -0.413, "structure_is_by_analogy": true}, {"formula": "Gd5Ru3Al2", "space_group": "I2_13", "share_of_atoms": 0.157, "formation_energy_eV_per_atom": -0.456, "structure_is_by_analogy": true}], "energy_above_that_mixture_meV_per_atom": -42}, "notes_on_the_results": {"notes": ["The relaxed crystal is itself among the listed phases, one from Alexandria.", "The magnetic order is undecided, since the lowest states are too close to rank with confidence."]}, "run_times": {"relaxation_and_ground_state": ["The learned potential PET-OMat, first guess at the structure, which DFT may not use (12 atoms): 11 s on 4 vCPUs (AMD EPYC).", "r²SCAN single point, 7 runs (12 atoms, spin-polarised): from 16 s (196 k-points, light settings) to 45 s (192 k-points, light settings) on 4 vCPUs, summing to 3.0 min.", "r²SCAN single point, 8 runs (spin-polarised): from 13 s (24 atoms, 96 k-points, light settings) to 69 s (24 atoms, 300 k-points) on 16 vCPUs, summing to 3.8 min.", "r²SCAN relaxation, 2 runs (spin-polarised): 17 s (12 atoms, 245 k-points, 5 steps) and 2.2 min (24 atoms, 90 k-points, 4 steps) on 16 vCPUs (Intel Xeon).", "r²SCAN single point with band energies (12 atoms, 600 k-points, bands at 95 k-points, spin-polarised): 23 s on 16 vCPUs (Intel Xeon).", "Together these used 2.0 vCPU-hours."]}}